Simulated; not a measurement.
{"formula": "Ba2ZrIrO6", "space_group": "Fm-3m", "property": "magnetic moments under pressure", "method": {"name": "r²SCAN, from cells of slightly less and more volume with the shape and atoms relaxed, at 0 K", "program": "The DFT code (and the DFT code for the ground state's spin–orbit coupling)", "known_error": "In our tests of r²SCAN on three strongly magnetic metals, the net moment's fall with pressure was within 12% of the measured one in two of them, but three times too small in YFe₂, and in 29 crystals whose d ln m/d ln V was 1 or more, another meta-GGA found no magnetic order in half, and typically differed by a factor of two in the rest."}, "notes": ["The values leave out spin–orbit coupling.", "The remaining notes are on the crystal's structure and ground state.", "Without a U, r²SCAN can turn an insulating oxide or halide with moments into a metal.", "The magnetic orders were compared without spin–orbit coupling, which is strong on Ir, and can change which is lowest.", "r²SCAN can give a metal moments that are too large, or that the real one lacks, and can choose the wrong order."], "caution": "The crystal's structure or ground state is in some doubt; see the notes after the results.", "values": {"log_moment_slope_with_log_volume": null, "hydrostatic_bulk_modulus_GPa": 179}, "structure": {"cell": {"a": 8.203}, "sites": [["Ba", "8c", 0.25, 0.25, 0.25], ["Zr", "4a", 0, 0, 0], ["Ir", "4b", 0.5, 0.5, 0.5], ["O", "24e", 0.2545, 0, 0]], "relaxed_in": "r²SCAN", "starting_structure": "a calculated one from the Alexandria database"}, "ground_state": {"method": "r²SCAN", "program": "The DFT code, and the DFT code for spin–orbit coupling, in r²SCAN's locally collinear form", "energy_above_hull_meV_per_atom": 2, "magnetic_order": "ferromagnetic"}, "notes_on_the_results": {"notes": ["With 2% less and more volume (steps of 0.02 in ln V), and the shape and atoms relaxed, in the same magnetic order, the pressure changes by +3.74 and −3.41 GPa, which is a bulk modulus of 179 GPa.", "The remaining notes are on the crystal's structure and ground state.", "The Ir ions lie on a symmetry axis and, by a rough count from the net moment, may have their d level partly filled. Uniform strains that split it led to no clearly lower state, but no run started from a Jahn–Teller distortion that alternates from ion to ion. So r²SCAN could have missed a gap that needs such a distortion, or an order of the orbitals or charges.", "Spin–orbit coupling takes the ground state's density of states at the Fermi level from 0.36 to 0.22 per eV per atom.", "Spin–orbit coupling takes the ground state's largest spin moment from 0.46 to 0.07 μB.", "The run with the coupling was started afresh, and also from larger moments. The starts ended within 0.1 meV per atom of each other, and the first is given.", "With spin–orbit coupling, Ir's spin density can point many ways within each atom, and r²SCAN has no unique form for that. The run with it takes the locally collinear form, which follows the spin's direction at each point. The gap and Ir's spin can depend strongly on that choice, and on the code. The projected form, which is the DFT code's default and takes only the spin along one axis, tends to give narrower gaps, and the multicollinear form wider ones. None is known to be the most accurate."]}, "run_times": {"this_property": ["r²SCAN relaxation in a fixed cell, 3 runs (10 atoms, 9×9×9 k-mesh, spin-polarised): from 7 s (1 step) to 11 s (2 steps) on 16 vCPUs (AMD EPYC), summing to 26 s."]}}